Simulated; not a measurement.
{"formula": "ZnCoGeO4", "space_group": "P4_122", "property": "infrared spectrum", "method": {"name": "r²SCAN+U (U = 2.3 eV on Co), from the harmonic vibrations at Γ and the Born charges, with those charges from Berry phases, and with the electronic permittivity in HSE06", "program": "dft", "known_error": "In our tests of r²SCAN on 200 measured infrared and Raman lines of 41 crystals, half of the frequencies were within 1.6% and nine in ten within 7%, soft ones worst, but no intensity was compared with a measurement; none of those tests was on a magnet."}, "notes": ["In our tests HSE06's electronic permittivity was 5% below the measured one in MnO, and 7 to 25% below PBEsol+U's in four oxides.", "By symmetry, the optical modes are 9A1 + 10B1 + 11B2, seen in Raman spectra alone; 11A2, seen in infrared spectra alone; and 20E, seen in both Raman and infrared spectra.", "Only a few kinds of bond are examined in naming a mode's motion, so it may also stretch others.", "The magnetic order has less symmetry than the atoms, and the modes are averaged over its domains, so any splitting that it causes is left out.", "The lines are at their harmonic, transverse frequencies. Stability away from Γ wasn't calculated. Intensities are areas, averaged over directions and for a mole of the formula as it's written. A relative one has the largest as 100, and is null where symmetry forbids the line. Brackets give the direction of the field that is absorbed. Only the main shares of the kinetic energy are given.", "The remaining notes are on the crystal's structure and ground state.", "In our tests on oxides, the gap in r²SCAN with a U missed measured ones by 0.5 eV on average, and was about as often too wide as too narrow.", "r²SCAN+U can choose the wrong magnetic order, or give one to a crystal that really has none."], "values": {"infrared_active_lines": 31, "strongest_line_cm-1": 416, "its_intensity_km_per_mol": 830, "total_intensity_km_per_mol": 4158, "highest_polar_longitudinal_frequency_cm-1": 705, "lines": [{"frequency_cm-1": 122, "symmetry": "A1", "relative_intensity": null, "raman_active": true, "kinetic_energy": "Zn 52%, Co 25%"}, {"frequency_cm-1": 123, "symmetry": "B1", "relative_intensity": null, "raman_active": true, "kinetic_energy": "Zn 54%, Co 19%, Ge 16%"}, {"frequency_cm-1": 126, "symmetry": "A2 (∥ c)", "relative_intensity": 0, "raman_active": false, "kinetic_energy": "Co 35%, Ge 28%, Zn 20%"}, {"frequency_cm-1": 126, "symmetry": "B2", "relative_intensity": null, "raman_active": true, "kinetic_energy": "Ge 36%, Co 28%, Zn 21%"}, {"frequency_cm-1": 145, "symmetry": "E (⊥ c)", "relative_intensity": 0, "raman_active": true, "kinetic_energy": "Co 62%, Ge 26%"}, {"frequency_cm-1": 150, "symmetry": "B1", "relative_intensity": null, "raman_active": true, "kinetic_energy": "Co 62%, Ge 29%"}, {"frequency_cm-1": 162, "symmetry": "E (⊥ c)", "relative_intensity": 0, "raman_active": true, "kinetic_energy": "Zn 82%"}, {"frequency_cm-1": 164, "symmetry": "A2 (∥ c)", "relative_intensity": 2, "raman_active": false, "kinetic_energy": "Zn 67%, Ge 21%"}, {"frequency_cm-1": 167, "symmetry": "B2", "relative_intensity": null, "raman_active": true, "kinetic_energy": "Zn 65%, Co 15%"}, {"frequency_cm-1": 171, "symmetry": "B1", "relative_intensity": null, "raman_active": true, "kinetic_energy": "Zn 94%"}, {"frequency_cm-1": 172, "symmetry": "E (⊥ c)", "relative_intensity": 6, "raman_active": true, "kinetic_energy": "Zn 53%, Co 21%, Ge 15%"}, {"frequency_cm-1": 174, "symmetry": "A2 (∥ c)", "relative_intensity": 3, "raman_active": false, "kinetic_energy": "Zn 59%, Co 24%"}, {"frequency_cm-1": 179, "symmetry": "E (⊥ c)", "relative_intensity": 0, "raman_active": true, "kinetic_energy": "Zn 79%"}, {"frequency_cm-1": 191, "symmetry": "E (⊥ c)", "relative_intensity": 0, "raman_active": true, "kinetic_energy": "Co 53%, Ge 27%, Zn 16%"}, {"frequency_cm-1": 204, "symmetry": "B2", "relative_intensity": null, "raman_active": true, "kinetic_energy": "Co 77%"}, {"frequency_cm-1": 214, "symmetry": "A1", "relative_intensity": null, "raman_active": true, "kinetic_energy": "Co 68%, Zn 17%"}, {"frequency_cm-1": 222, "symmetry": "E (⊥ c)", "relative_intensity": 0, "raman_active": true, "kinetic_energy": "Ge 42%, Co 30%, O 16%"}, {"frequency_cm-1": 231, "symmetry": "A2 (∥ c)", "relative_intensity": 0, "raman_active": false, "kinetic_energy": "Co 43%, Ge 33%, O 19%"}, {"frequency_cm-1": 257, "symmetry": "A2 (∥ c)", "relative_intensity": 12, "raman_active": false, "kinetic_energy": "O 81%, Co 15%"}, {"frequency_cm-1": 264, "symmetry": "B2", "relative_intensity": null, "raman_active": true, "kinetic_energy": "Ge 63%, Co 27%"}, {"frequency_cm-1": 272, "symmetry": "B1", "relative_intensity": null, "raman_active": true, "kinetic_energy": "Zn 40%, Ge 36%"}, {"frequency_cm-1": 277, "symmetry": "A1", "relative_intensity": null, "raman_active": true, "kinetic_energy": "Ge 60%, Zn 28%"}, {"frequency_cm-1": 288, "symmetry": "E (⊥ c)", "relative_intensity": 0, "raman_active": true, "kinetic_energy": "O 88%"}, {"frequency_cm-1": 318, "symmetry": "E (⊥ c)", "relative_intensity": 35, "raman_active": true, "kinetic_energy": "Co 34%, Ge 29%, O 21%"}, {"frequency_cm-1": 325, "symmetry": "E (⊥ c)", "relative_intensity": 0, "raman_active": true, "kinetic_energy": "Ge 40%, Co 33%, O 26%"}, {"frequency_cm-1": 325, "symmetry": "A2 (∥ c)", "relative_intensity": 17, "raman_active": false, "kinetic_energy": "Co 41%, Ge 29%, O 18%"}, {"frequency_cm-1": 341, "symmetry": "A1", "relative_intensity": null, "raman_active": true, "kinetic_energy": "O 98%"}, {"frequency_cm-1": 344, "symmetry": "B2", "relative_intensity": null, "raman_active": true, "kinetic_energy": "O 90%"}, {"frequency_cm-1": 359, "symmetry": "B2", "relative_intensity": null, "raman_active": true, "kinetic_energy": "O 91%"}, {"frequency_cm-1": 366, "symmetry": "B1", "relative_intensity": null, "raman_active": true, "kinetic_energy": "O 90%"}, {"frequency_cm-1": 374, "symmetry": "E (⊥ c)", "relative_intensity": 12, "raman_active": true, "kinetic_energy": "O 91%"}, {"frequency_cm-1": 383, "symmetry": "A2 (∥ c)", "relative_intensity": 57, "raman_active": false, "kinetic_energy": "O 69%, Ge 23%"}, {"frequency_cm-1": 395, "symmetry": "B2", "relative_intensity": null, "raman_active": true, "kinetic_energy": "Co 41%, Ge 38%, O 22%"}, {"frequency_cm-1": 397, "symmetry": "E (⊥ c)", "relative_intensity": 32, "raman_active": true, "kinetic_energy": "O 71%, Ge 22%"}, {"frequency_cm-1": 405, "symmetry": "A1", "relative_intensity": null, "raman_active": true, "kinetic_energy": "O 91%"}, {"frequency_cm-1": 415, "symmetry": "A2 (∥ c)", "relative_intensity": 28, "raman_active": false, "kinetic_energy": "O 77%"}, {"frequency_cm-1": 416, "symmetry": "E (⊥ c)", "relative_intensity": 100, "raman_active": true, "kinetic_energy": "O 82%"}, {"frequency_cm-1": 437, "symmetry": "B1", "relative_intensity": null, "raman_active": true, "kinetic_energy": "O 93%"}, {"frequency_cm-1": 443, "symmetry": "E (⊥ c)", "relative_intensity": 34, "raman_active": true, "kinetic_energy": "O 90%"}, {"frequency_cm-1": 451, "symmetry": "A2 (∥ c)", "relative_intensity": 0, "raman_active": false, "kinetic_energy": "O 99%", "motion": "stretches Ge–O"}, {"frequency_cm-1": 468, "symmetry": "B2", "relative_intensity": null, "raman_active": true, "kinetic_energy": "O 68%, Ge 32%"}, {"frequency_cm-1": 492, "symmetry": "E (⊥ c)", "relative_intensity": 55, "raman_active": true, "kinetic_energy": "O 88%"}, {"frequency_cm-1": 504, "symmetry": "B1", "relative_intensity": null, "raman_active": true, "kinetic_energy": "O 96%", "motion": "stretches Ge–O"}, {"frequency_cm-1": 516, "symmetry": "B2", "relative_intensity": null, "raman_active": true, "kinetic_energy": "O 97%"}, {"frequency_cm-1": 525, "symmetry": "B1", "relative_intensity": null, "raman_active": true, "kinetic_energy": "O 96%"}, {"frequency_cm-1": 526, "symmetry": "A2 (∥ c)", "relative_intensity": 44, "raman_active": false, "kinetic_energy": "O 84%", "motion": "stretches Ge–O and Zn–O"}, {"frequency_cm-1": 530, "symmetry": "E (⊥ c)", "relative_intensity": 0, "raman_active": true, "kinetic_energy": "O 98%", "motion": "stretches Ge–O"}, {"frequency_cm-1": 537, "symmetry": "A1", "relative_intensity": null, "raman_active": true, "kinetic_energy": "O 96%"}, {"frequency_cm-1": 546, "symmetry": "B1", "relative_intensity": null, "raman_active": true, "kinetic_energy": "O 91%"}, {"frequency_cm-1": 549, "symmetry": "E (⊥ c)", "relative_intensity": 10, "raman_active": true, "kinetic_energy": "O 93%"}, {"frequency_cm-1": 557, "symmetry": "A1", "relative_intensity": null, "raman_active": true, "kinetic_energy": "O 97%"}, {"frequency_cm-1": 591, "symmetry": "E (⊥ c)", "relative_intensity": 41, "raman_active": true, "kinetic_energy": "O 95%", "motion": "stretches Zn–O and Ge–O"}, {"frequency_cm-1": 599, "symmetry": "A2 (∥ c)", "relative_intensity": 5, "raman_active": false, "kinetic_energy": "O 91%", "motion": "stretches Ge–O and Zn–O"}, {"frequency_cm-1": 606, "symmetry": "B2", "relative_intensity": null, "raman_active": true, "kinetic_energy": "O 97%", "motion": "stretches Ge–O"}, {"frequency_cm-1": 611, "symmetry": "E (⊥ c)", "relative_intensity": 5, "raman_active": true, "kinetic_energy": "O 90%", "motion": "stretches Ge–O"}, {"frequency_cm-1": 620, "symmetry": "A1", "relative_intensity": null, "raman_active": true, "kinetic_energy": "O 93%", "motion": "stretches Ge–O"}, {"frequency_cm-1": 647, "symmetry": "B1", "relative_intensity": null, "raman_active": true, "kinetic_energy": "O 99%", "motion": "stretches Ge–O"}, {"frequency_cm-1": 660, "symmetry": "E (⊥ c)", "relative_intensity": 0, "raman_active": true, "kinetic_energy": "O 95%", "motion": "stretches Ge–O and Zn–O"}, {"frequency_cm-1": 698, "symmetry": "E (⊥ c)", "relative_intensity": 0, "raman_active": true, "kinetic_energy": "O 98%", "motion": "stretches Zn–O and Ge–O"}, {"frequency_cm-1": 708, "symmetry": "B2", "relative_intensity": null, "raman_active": true, "kinetic_energy": "O 98%", "motion": "stretches Zn–O and Ge–O"}, {"frequency_cm-1": 717, "symmetry": "A1", "relative_intensity": null, "raman_active": true, "kinetic_energy": "O 100%", "motion": "stretches Zn–O and Ge–O"}]}, "structure": {"cell": {"a": 5.949, "c": 8.215}, "sites": [["Zn", "4c", 0.2511, 0.2511, 0.375], ["Co", "4a", 0, 0.2462, 0], ["Ge", "4b", 0.5, 0.2477, 0], ["O", "8d", 0.0321, 0.2724, 0.7473], ["O", "8d", 0.2709, 0.4794, 0.982]], "relaxed_in": "r²SCAN+U (U = 2.3 eV on Co)", "starting_structure": "a calculated one from the Open Quantum Materials Database"}, "ground_state": {"method": "r²SCAN+U", "program": "dft", "energy_above_hull_meV_per_atom": 0, "magnetic_order": "antiferromagnetic"}, "notes_on_the_results": {"notes": ["The Born charges, as means over directions and each element's atoms, are 2.30 for Zn, 2.05 for Co, 3.84 for Ge and −2.05 for O. A line's dipole needn't follow from the mean Born charges, since their principal values run from 1.69 to 2.61 for Co."]}, "run_times": {"this_property": ["r²SCAN+U finite-difference Γ-point phonons with their ground state (56 atoms, 36 k-points, spin-polarised): 1.9 h on 16 vCPUs (AMD EPYC).", "r²SCAN+U single point with Berry-phase polarisation, 43 runs (56 atoms, 4×4×4 k-mesh, spin-polarised): 89 s to 13 min each on 16 vCPUs, summing to 5.3 h.", "HSE06 single point (56 atoms, 3×3×3 k-mesh, spin-polarised): 21 min on 16 vCPUs (AMD EPYC).", "HSE06 DFPT permittivity and Born charges with their ground state (56 atoms, 3×3×3 k-mesh, further k-points of its own for the field's response, spin-polarised): 38 min on 32 vCPUs (Intel Xeon).", "Together these used 140 vCPU-hours."]}}